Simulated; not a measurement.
{"formula": "Y4N2Te2Se", "space_group": "C2/m", "property": "band gap under pressure", "method": {"name": "r²SCAN, from cells of slightly less and more volume with the shape and atoms relaxed, at 0 K", "program": "dft", "known_error": "In our tests of r²SCAN on nine mostly stiff crystals without moments, the gap's dE/d ln V was on average 1.0 eV from the measured one and its dE/dP 7 meV per GPa, though a soft crystal's error per GPa can be many times that."}, "notes": ["The slopes leave out spin–orbit coupling, which can change them."], "caution": "Some of these results are doubtful; see the notes after them.", "structure": {"cell": {"a": 15.64, "b": 4.013, "c": 7.263, "beta": 106.5}, "sites": [["Y", "4i", 0.2104, 0, 0.1482], ["Y", "4i", 0.446, 0, 0.2262], ["N", "4i", 0.3233, 0, 0.0119], ["Te", "4i", 0.1344, 0, 0.5374], ["Se", "2a", 0, 0, 0]], "relaxed_in": "r²SCAN", "starting_structure": "a calculated one from the Alexandria database"}, "values": {"gap_slope_with_pressure_meV_per_GPa": null, "gap_slope_with_log_volume_eV": null, "least_direct_gap_slope_with_log_volume_eV": null, "hydrostatic_bulk_modulus_GPa": 43.3}, "ground_state": {"method": "r²SCAN", "program": "dft", "energy_above_hull_meV_per_atom": 48, "band_gap_eV": 0.73, "band_gap_with_spin_orbit_eV": 0.7, "magnetic_order": "none"}, "notes_on_the_results": {"notes": ["With 2% less and more volume (steps of 0.02 in ln V), and the shape and atoms relaxed, the pressure changes by +0.96 and −0.77 GPa, which is a bulk modulus of 43.3 GPa. Each 1% of volume changes a by 0.48%, b by 0.26% and c by 0.07%, and the angles too.", "The r²SCAN gap changes by −35 meV when squeezed and by +44 meV when stretched. Those make no single slope. The squeezed side alone gives a dE/d ln V of 1.74 eV and the stretched side 2.19, and neither counts as a result.", "The least direct gap changes by −23 meV when squeezed and by +34 meV when stretched. Those make no single slope. The squeezed side alone gives a dE/d ln V of 1.14 eV and the stretched side 1.71, and neither counts as a result.", "In this method a strain lowers the structure's energy, so it is mechanically unstable, and these results are for it with its symmetry kept.", "The remaining notes are on the crystal's structure and ground state.", "Without spin–orbit coupling, a narrow gap in r²SCAN of a compound of Sb, Te, Hg or Tl can be too wide as well as too narrow."]}, "run_times": {"this_property": ["r²SCAN relaxation in a fixed cell, 9 runs (9 atoms, 200 k-points): from 15 s (3 steps) to 23 s (6 steps) on 16 vCPUs (AMD EPYC), summing to 2.7 min.", "r²SCAN single point with band energies, 3 runs (9 atoms, 120 k-points, bands at 51 k-points): 19 s each on 4 vCPUs (AMD EPYC), summing to 57 s.", "Together these used 47 vCPU-minutes."]}}